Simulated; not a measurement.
{"formula": "Cs3LaI6", "space_group": "P4_2/m", "property": "Bader charges", "method": {"name": "r²SCAN+rVV10, with Bader's analysis of the density", "program": "our DFT code", "known_error": "In our tests on over 100 crystals, our DFT code's and VASP's mean charges of an element differed by 0.01 e in the median, and by about 0.3 e at most, in perchlorates, where our DFT code's match a calculation with all the electrons."}, "notes": ["A Bader charge is not an oxidation state: in a salt it's usually smaller, and in an alloy it also counts how the atoms share the space.", "Our own script averages the atoms' charges, and gives any maximum of the density on a bond between two like atoms of a non-metal or metalloid to those atoms.", "The values leave out spin–orbit coupling.", "The remaining notes are on the crystal's structure and ground state.", "The gap of a halide in r²SCAN+rVV10 is typically 25 to 35% too narrow, by our tests.", "With spin–orbit coupling a gap in r²SCAN+rVV10 is usually too narrow, so it needn't be nearer the real one than the gap without."], "caution": "The crystal's structure or ground state is in some doubt; see the notes after the results.", "values": {"mean_charges_e": {"Cs": 0.83, "La": 1.88, "I": -0.73}, "mean_basin_volumes_Å3": {"Cs": 40.8, "La": 22.8, "I": 55.1}}, "structure": {"cell": {"a": 10.542, "c": 8.645}, "sites": [["Cs", "2a", 0, 0, 0], ["Cs", "4j", 0.4062, 0.2314, 0], ["La", "2c", 0, 0.5, 0], ["I", "4j", 0.2891, 0.5748, 0], ["I", "8k", 0.0675, 0.2965, 0.2557]], "relaxed_in": "r²SCAN+rVV10", "starting_structure": "a calculated one from the Materials Project"}, "ground_state": {"method": "r²SCAN+rVV10", "program": "our DFT code", "energy_above_hull_meV_per_atom": 0, "magnetic_order": "none"}, "notes_on_the_results": {"notes": ["The remaining notes are on the crystal's structure and ground state.", "The ground state's band edges weren't searched for again with spin–orbit coupling, so its gap with that may be too wide."]}, "run_times": {"this_property": ["Our DFT code, r²SCAN+rVV10 single point with Bader charges (20 atoms, 54 k-points): 30 s on 16 vCPUs (AMD EPYC)."]}}